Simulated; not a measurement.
{"formula": "Na3FeO3", "space_group": "P2_1/c", "property": "magnetocrystalline anisotropy and orbital moments", "method": {"name": "r²SCAN with spin–orbit coupling, in the projected form, by second variation, without the spins' canting", "program": "dft", "known_error": "On insulators with first-row d³ or high-spin d⁵ ions in our tests, it missed the measured anisotropy by up to 0.35 meV per magnetic atom. On eight of those in the DFT code, second variation missed by up to 0.13 meV, which was half of that crystal's measured value, and gave the wrong sign for one with a tiny anisotropy. r²SCAN has no unique form for spins that can tilt. On 60 random magnets with small cells, in the DFT code but with older PAW data and coarser k-meshes, the spin–orbit part in its multicollinear form, which we trust less, differed from the projected form's by a median of 21%, and had the other sign for 6."}, "notes": ["The anisotropy is for 0 K, and includes the dipolar energy. We haven't tested the orbital moments against measurements.", "An element's sites are numbered as they come in the structure.", "The remaining notes are on the crystal's structure and ground state.", "In our tests on oxides, the gap in r²SCAN with a U missed measured ones by 0.5 eV on average, and was about as often too wide as too narrow.", "r²SCAN+U can choose the wrong magnetic order, or give one to a crystal that really has none."], "structure": {"cell": {"a": 5.761, "b": 12.558, "c": 6.152, "beta": 121.88}, "sites": [["Na", "4e", 0.035, 0.0155, 0.2794], ["Na", "4e", 0.0559, 0.2209, 0.694], ["Na", "4e", 0.4292, 0.0955, 0.1413], ["Fe", "4e", 0.4166, 0.6642, 0.7427], ["O", "4e", 0.049, 0.6275, 0.5478], ["O", "4e", 0.3209, 0.0625, 0.6974], ["O", "4e", 0.4686, 0.7297, 0.0458]], "relaxed_in": "r²SCAN+U (U = 2.5 eV on Fe)", "starting_structure": "a measured one from the Crystallography Open Database"}, "values": {"anisotropy_constant_MJ_per_m3": 0.011, "anisotropy_energy_meV_per_magnetic_atom": 0.0066, "easy_axis": "b", "hard_axis": "[0.22 0 1]", "direction_is_clear_of_the_known_error": false, "orbital_moments_μB": {"spins along b": {"Fe": 0.016, "O1": 0.003}, "spins along [301]": {"Fe": 0.016, "O1": 0.0}}}, "ground_state": {"method": "r²SCAN+U", "program": "dft", "energy_above_hull_meV_per_atom": 0, "magnetic_order": "antiferromagnetic"}, "notes_on_the_results": {"notes": ["In the calculated order, spins are opposed in all of the Fe–Fe pairs at 3.76 Å and in all at 4.97 Å. The real crystal's pattern can be another.", "Spin–orbit coupling is added to the collinear state by second variation. In r²SCAN the spin moments within atomic spheres are Fe ±3.55, O1 ±0.22, O2 ±0.22 μB. This calculation leaves out the U, so its moments and gap differ from the ground state's. Without spin–orbit coupling, and on a rough k-mesh, the gap is about 2.4 eV.", "The easiest direction comes out as b. Spins along [301] cost 0.0066 meV per magnetic atom more, and along [0.22 0 1], the hardest, 0.0240. The barrier between the first two is K = 0.0112 MJ/m³. K is less than semilocal functionals usually miss by in an insulator, so which direction is easier isn't settled.", "In meV per magnetic atom, the energy along [301] less that along b is made of +0.041 from spin–orbit coupling in second variation and −0.035 from the dipolar fields between the atoms (without a sample's shape). Half the change in each element's spin–orbit energy is Na −0.001, Fe +0.019, O +0.021. That splits what two elements cause together equally between them, and would add up to the first part if second order were exact.", "Orbital moments are means over a site's atoms, projected on orthogonalised (Löwdin) atomic orbitals, in second variation, and positive where parallel to the atom's spin.", "The dipolar part is summed over the spin density of the run without spin–orbit coupling. It leaves out each atom's field on itself, taking an atom to be all the points that lie nearest to it. With touching spheres as the atoms, it would be −0.026 meV per magnetic atom, in place of −0.035.", "In its projected form, r²SCAN sees the spin density only along the direction that is being tested, so a tilt of the spins away from that direction has no exchange field. Symmetry lets the spins cant when they lie along some of these directions. The projected form leaves out the energy of that canting, which can exceed the whole anisotropy, and reverse its sign. Second variation in the multicollinear form, which includes canting but can also give an ion a false anisotropy, above all one of spin ½, would make the whole energy along [301] less that along b −0.0124 meV per magnetic atom, in place of +0.0066, and [1 0 0.10] the easiest direction.", "The finest k-mesh has 96 points, with a smearing of 0.05 eV. The directions are compared by their free energies at that smearing. The PAW data and the cutoff, of 594 eV, are the defaults of the DFT code."]}, "run_times": {"this_property": ["r²SCAN single point (56 atoms, 12 k-points, spin-polarised): 10 s on 16 vCPUs (Intel Xeon).", "NumPy and SciPy, dipolar sum over the spin density: 17 s on 16 vCPUs (Intel Xeon).", "r²SCAN single point with force-theorem magnetic anisotropy, continued from the converged state, 3 runs (56 atoms, 12 k-points, spin-polarised): from 68 s to 4.1 min (96-point k-mesh for the non-self-consistent bands) on 16 vCPUs (Intel Xeon), summing to 8.1 min.", "Together these used 2.3 vCPU-hours."]}}